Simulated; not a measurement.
{"formula": "Ba2PdIrO6", "space_group": "C2/m", "property": "refractive index and optical absorption", "method": {"name": "r²SCAN by independent particles, moved to HSE06's gap, without excitons, local fields, phonons or spin–orbit coupling", "program": "dft", "known_error": "In our test on PbTe, whose gap spin–orbit coupling nearly closes, this method falsely made it a solar cell of 28% efficiency."}, "notes": ["Spin–orbit coupling, which is left out, may change the gap and this spectrum.", "The onsets share the error of HSE06's gap. In our one test on a magnet of a 4d or 5d metal HSE06's gap was about 2 eV wider than the measured one, and in 44 magnetic insulators of 3d metals it missed by 0.7 eV on average.", "The remaining notes are on the crystal's structure and ground state.", "The ground state's two gaps alone don't show whether spin–orbit coupling has inverted the bands.", "With spin–orbit coupling a gap in r²SCAN is usually too narrow, unless the bands are inverted, so it needn't be nearer the real one than the gap without.", "The magnetic orders were compared without spin–orbit coupling, which is strong on Ir, and can change which is lowest.", "r²SCAN can choose the wrong magnetic order, or give one to a crystal that really has none."], "caution": "Some of these results are doubtful; see the notes after them.", "structure": {"cell": {"a": 9.988, "b": 5.729, "c": 5.319, "beta": 99.67}, "sites": [["Ba", "4i", 0.333, 0, 0.2556], ["Pd", "2a", 0, 0, 0], ["Ir", "2c", 0, 0, 0.5], ["O", "4i", 0.1547, 0, 0.7958], ["O", "8j", 0.079, 0.2303, 0.281]], "relaxed_in": "r²SCAN", "starting_structure": "a calculated one from the Alexandria database"}, "values": {"refractive_index_at_long_wavelengths": 2.4, "electronic_permittivity": 5.76, "refractive_index_at_589_nm": 2.66, "refractive_index_at_589_nm_by_polarisation": {"perpendicular to the bc plane": 2.28, "along b": 2.32, "along c": 3.26}, "birefringence_at_long_wavelengths": 0.584, "birefringence_at_589_nm": 0.987, "abbe_number": null, "onset_of_direct_absorption_at_1_per_μm_eV": 1.78, "onset_above_band_gap_eV": 0.12, "onset_of_direct_absorption_at_10_per_μm_eV": 1.82, "direct_absorption_at_589_nm_per_μm": 0.63, "efficiency_of_an_ideal_solar_cell_0.5_μm_thick_by_direct_absorption_percent": 21.7}, "ground_state": {"method": "r²SCAN", "program": "dft", "energy_above_hull_meV_per_atom": 72, "magnetic_order": "antiferromagnetic", "kind_of_order_is_decided_in_this_method": false}, "notes_on_the_results": {"notes": ["Spin–orbit coupling takes much of r²SCAN's gap, so this spectrum, which lacks it, may be far from the real one.", "Every transition is moved up by 1.40 eV, which makes the least direct gap 1.78 eV, as in HSE06. The band gap in HSE06 is 1.67 eV, and without phonons nothing is absorbed between the two.", "The transition across r²SCAN's least direct gap is forbidden or nearly so: its Kane energy 2|p|²/m is under 0.01 eV. No transition at that point up to 3.0 eV higher has a mean Kane energy of 1 eV. But absorption is strong just above that gap, so the transition across the least direct gap doesn't describe the edge.", "Up to 9 eV, the mean ε₂, smoothed by 0.1 eV, has peaks of 6.5 at 2.8 eV, 9.6 at 5.0 eV and 6.9 at 7.6 eV.", "Light of 589 nm lies above the direct gap, so the index there is the real part of a complex one, which we haven't tested and which can change fast with the wavelength. The mean index rises by 0.9384 from 656 to 486 nm, for an Abbe number of 1.8, which doesn't count, since the crystal absorbs at or near those wavelengths.", "Sunlight (AM1.5G) offers 23.5 mA/cm² above the band gap of 1.67 eV, of which a film 500 nm thick on a mirror, with no reflection at its front, absorbs 17.3 by direct transitions. With only the radiative loss of a perfect absorber with that gap, a film's efficiency would be 21.7%. That is as uncertain as the absorption near the edge.", "The shift exceeds the gap that it corrects, so the strength of the absorption near the edge is uncertain. Where that absorption is strong, the index is uncertain too, even at long wavelengths. In a magnet one shift for all transitions is crude, and those within an ion's own shell, which colour many such crystals, are missing. If p, d or f levels of Ir form a band edge, spin–orbit coupling mixes them, which can brighten a weak or forbidden transition, though not one that parity forbids.", "HSE06 can hold up moments and open a false gap in a compound of a 4d or 5d metal that is really a metal, as many ruthenates and molybdates are.", "The remaining notes are on the crystal's structure and ground state.", "The crystal's relaxation began in space group P-3m1 with 10 atoms in the primitive cell, and didn't keep that symmetry.", "The magnetic order is undecided, since the lowest states are too close to rank with confidence.", "Without a U, the gap in r²SCAN of a compound with moments on an open d shell can be several times too narrow."]}, "run_times": {"this_property": ["HSE06 single point with band energies (20 atoms, 30 k-points, bands at 6 k-points, spin-polarised): 56 s on 16 vCPUs (AMD EPYC).", "r²SCAN single point with independent-particle optics (20 atoms, 500 k-points, 194 bands, k·p interpolation between the k-points, spin-polarised): 3.5 min on 16 vCPUs (AMD EPYC).", "r²SCAN single point with independent-particle optics (20 atoms, 500 k-points, 1 k-point for the optics, 64 empty bands, spin-polarised): 2.4 min on 16 vCPUs (AMD EPYC).", "Together these used 1.8 vCPU-hours."]}}